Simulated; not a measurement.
{"formula": "InTe5", "space_group": "Cm", "property": "optical response and colour of a metal", "method": {"name": "r²SCAN+rVV10", "program": "dft", "known_error": "In our tests on 21 metals, its reflectance near 633 nm missed the measured one by 4 percentage points in the median, but by 19 to 28 in copper, TiN and AuAl₂, and in an earlier test by 38 in VN."}, "notes": ["The spectrum is that of independent particles, without local fields or spin–orbit coupling. The free electrons' damping isn't calculated, but taken as 0.1 eV. The transitions between bands are smeared by 0.1 eV, and their lifetimes, which would smooth peaks and dips, are left out.", "A reflectance is a flat surface's at normal incidence, and the colour is that of its mirror reflection in daylight. They and ε are means over polarisations. The film is free-standing and has that mean ε, and the sunlight is AM1.5G. The sphere is far smaller than the wavelength, and a value for a range is a mean over photon energy.", "The lowest plasmon is taken as the first energy at which ε₁ rises through zero with an ε₂ under 2, or under 5 if that zero is sharp. The strongest peak of energy loss can lie far higher. Over 8 eV ε₁ often grazes zero, so the plasmon can be many eV wide, and another zero could have counted. Its energy hasn't been tested against measurement."], "caution": "The crystal's structure or ground state is in some doubt; see the notes after the results.", "structure": {"cell": {"a": 7.646, "b": 4.275, "c": 11.483, "beta": 91.01}, "sites": [["In", "2a", 0, 0, 0], ["Te", "2a", 0.0676, 0, 0.4991], ["Te", "2a", 0.3209, 0, 0.8567], ["Te", "2a", 0.3675, 0, 0.3366], ["Te", "2a", 0.6576, 0, 0.1462], ["Te", "2a", 0.7026, 0, 0.6614]], "relaxed_in": "r²SCAN+rVV10", "starting_structure": "a calculated one from the Alexandria database"}, "values": {"unscreened_plasma_energy_of_free_electrons_eV": 4.92, "least_unscreened_plasma_energy_over_polarisations_eV": 3.96, "polarisation_of_plasmon_and_onset": "in the direction in which the crystal conducts best", "lowest_plasmon_eV": 16.67, "interband_onset_eV": null, "reflectance_percent": {"450 nm": 79, "550 nm": 77, "633 nm": 76, "650 nm": 75}, "permittivity_at_633_nm": {"ε1": -21, "ε2": 27}, "interband_ε2": {"0.5 eV": 40, "0.75 eV": 36, "1 eV": 73, "1.25 eV": 67, "1.5 eV": 47, "2 eV": 26, "3 eV": 5.9, "5 eV": 3.2}, "plasmonic_quality_−ε1/ε2_at_633_nm": 0.76, "colour_CIELAB": {"L*": 90, "a*": 0, "b*": -1, "C*": 2}, "sunlight_absorbed_by_an_opaque_piece_percent": 25, "daylight_through_a_10_nm_film_percent": 16, "width_of_hyperbolic_range_eV": 0.0, "absorption_of_a_small_sphere_in_water_um2_per_um3": {"400 to 700 nm": 9.9, "700 to 1350 nm": 2.4}, "mean_interband_ε2_from_800_to_2500_nm": 54}, "ground_state": {"method": "r²SCAN+rVV10", "program": "dft", "energy_above_hull_meV_per_atom": 97, "magnetic_order": "none"}, "notes_on_the_results": {"notes": ["The free electrons' plasma energy is 4.92 eV (5.8 at 14° from c, 4.9 along b and 4.0 at 13° from a). The plasmon is given for light polarised in the direction in which the crystal conducts best. That polarisation's ε₁ first rises through zero at 0.78 eV, but with an ε₂ of 42 that is too damped to count as a plasmon. The lowest zero that is sharp, or has little loss, is the plasmon at 16.67 eV.", "Up to 8 eV, the mean ε₂ of the transitions between bands has local peaks of 73 at 1.1 eV and 5.7 at 7.3 eV. For light polarised in the direction in which the crystal conducts best, the ε₂ of the transitions between bands is already over 1 at 0.3 eV, the lowest energy that is looked at, so no onset is given. A clear window, in which it stays under 1 just above the plasmon, is looked for only where the plasmon lies under 5 eV.", "At 633 nm, by axis, ε is −28 + 22i at 21° from c, −25 + 23i along b and −10 + 38i at 20° from a. Depending on the polarisation, the reflectance runs from 68 to 81%, a contrast of 13 points.", "Between 0.5 and 5 eV, a small sphere of it in water absorbs with its most prominent peak at 4.34 eV, where its cross-section for each volume is 135 μm² per μm³ and ε is −4.1 + 2.2i for the polarisation that absorbs most. The sphere's plasmon needs ε₁ near −3.5 and a small ε₂.", "From 5.51 eV to 6.15 eV, ε₁ is negative for one polarisation and positive for another, and that is the widest of several such stretches. But to count as hyperbolic it has to be larger in size than ε₂ in both, and no such range is 0.05 eV wide. Within that stretch it comes nearest at 5.81 eV, where ε is −0.55 + 2.8i at 24° from c and 0.69 + 3.6i along b.", "The remaining notes are on the crystal's structure and ground state.", "The crystal's relaxation moved far from the starting structure."]}, "run_times": {"this_property": ["r²SCAN+rVV10 single point with independent-particle optics (6 atoms, 320 k-points, 51 empty bands): 62 min on 4 vCPUs (AMD EPYC)."]}}